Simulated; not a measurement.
{"property": "how strain changes a hop's barrier", "host": "germanium", "formula": "Ge", "defect": "an interstitial C", "symbol": "C_i", "method": "Plane-wave PAW DFT, in a supercell of 256 sites with one k-point away from Γ, Gaussian smearing of 0.01 eV and no symmetry, at 0 K and without vibrations, dispersion or spin–orbit coupling. The starts are the lowest form and the highest saddle of the lowest path for long-range travel that a search with elastic bands had found in r²SCAN, without strain and with an older build. r²SCAN relaxed the atoms to 0.005 eV/Å without strain, and to 0.01 at each strain of the series. The saddle, to twice those forces, came from a minimum-mode search that tested its curvature and order once but not its ends, and was mostly followed by relaxations across that mode and our own Newton steps along it. HSE06 and PBEsol each moved the atoms again, without strain. Each method has its own lattice and elastic constants, and its cutoff's middle is 450 eV in r²SCAN, 390 eV in HSE06 and 390 eV in PBEsol. Each relaxed cell was searched for lower electronic states, with an open shell's net spin held. A strained one starts from the unstrained structure and magnetic order, so another form may come lower under strain. Dipoles come from the stress less the perfect supercell's, averaged over the defect's own symmetry.", "known_error": "This kind missed its check against measurements. The main methods missed five measured migration volumes, all small, by 93% of their mean size on average. Only one was in a host with a gap, germanium, where r²SCAN has the right sign but over twice the size. No saddle's anisotropy was checked. A migration volume can depend on the supercell's size, mostly in oxides and Ge. In r²SCAN a larger supercell changed 13 of 77 migration volumes by over 10% and 0.5 Å³, with a median of 19% among those. Ten of them were among the 32 in oxides, and two among the five in Ge.", "definitions": "Strain and stress are positive in tension. The conventional cell's a lies along x and its b in the plane of x and y, and tensors are listed as xx, yy, zz, yz, xz and xy. The elastic dipole is minus the formation energy's slope in the strain, with the atoms' chemical potentials fixed. The relaxation volume is that energy's slope in the pressure, where 1 Å³ is 6.24 meV/GPa. It's the crystal's change of volume at a fixed number of sites. An atom's listed neighbours are only its nearest, and may leave out bonds that are over about a tenth longer. Germanium's gap and conduction edge are taken at L, as in the real crystal, though a method can put Γ lower. The barrier is the saddle's energy over the lowest form's, which needn't lie beside it, and leaves out the defect's formation. The migration dipole is the saddle's less the mean over the lowest form's orientations, and a positive migration volume means that pressure raises the barrier. Under biaxial strain the crystal is a film on the named plane with a free face, and under uniaxial stress a bar along the named direction with free sides, both by linear elasticity. Slopes are for the printed orientation under each equivalent plane or direction. The series takes at each sign the one that lowers the energy most, as if the defect could turn, and does so for the form and the saddle separately, so it gives the easiest copy of this hop, which needn't be enough for long-range travel. The barrier's slopes hold only while a strain splits the lowest form's orientations by less than kT.", "notes": ["In this host relaxation volumes, and the slopes that follow from them, depend on the supercell's size. In r²SCAN a larger supercell changed 9 of 13 tested states' relaxation volumes in this host by 12 to 36%.", "This charge needn't be the stable one at a given Fermi level."], "host_crystal": {"space_group": "Fd-3m", "a_b_c_Å": {"r²SCAN": [5.676, 5.676, 5.676], "HSE06": [5.686, 5.686, 5.686], "PBEsol": [5.676, 5.676, 5.676]}, "volume_per_atom_Å3": {"r²SCAN": 22.86, "HSE06": 22.98, "PBEsol": 22.85}, "bulk_modulus_GPa": {"r²SCAN": 72, "HSE06": 72, "PBEsol": 68}, "elastic_constants_in_r²SCAN_GPa": {"C11": 127, "C12": 44, "C44": 67}, "band_gap_eV": {"r²SCAN": 0.43, "HSE06": 0.74, "PBEsol": 0.09}, "gap_under_pressure_meV_per_GPa": {"r²SCAN": 46.5, "HSE06": 50.6, "PBEsol": 44.1}}, "lowest_form": {"charge": 0, "net_spin_μB": 2, "structure_in_r²SCAN": {"point_group_within_0.04_Å": "m", "in_words": "One C has 3 Ge at 1.88 to 1.94 Å, and lies 1.07 Å from a site of Ge, which in the perfect crystal has 4 neighbours at a mean 2.46 Å. One Ge has 1 C at 1.88 Å and 2 Ge at 2.39 Å, and lies 0.87 Å from a site of Ge, which in the perfect crystal has 4 neighbours at a mean 2.46 Å. The host's other largest moves are Ge by 0.38 Å, Ge by 0.31 Å and Ge by 0.31 Å. The largest moments, in μB, are 0.55 on C and 0.40 on Ge.", "nearest_atoms_Å": ["Ge 0.92 -0.13 -0.13", "C -0.92 0.13 0.13", "Ge -1.51 1.43 1.43", "Ge -1.61 -1.15 -1.15", "Ge 1.82 -1.39 1.69", "Ge 1.82 1.69 -1.39"]}, "Bader_charges_and_volumes_in_r²SCAN": "C -1.28 e and 16.8 Å³; Ge +0.33 e and 21.2 Å³", "elastic_dipole_eV": {"r²SCAN": [14.6, 1.6, 1.6, -5.2, 0.4, 0.4], "HSE06": [14.3, 1.3, 1.3, -5.3, 0.5, 0.5], "PBEsol": [13.7, 2.0, 2.0, -5.4, 0.5, 0.5]}, "relaxation_volume_Å3": {"r²SCAN": 13.3, "HSE06": 12.5, "PBEsol": 13.9}}, "saddle": {"charge": 0, "net_spin_μB": 2, "structure_in_r²SCAN": {"point_group_within_0.04_Å": "m", "in_words": "One C lies between the sites, with 2 Ge at 1.84 to 1.87 Å. One Ge has 1 C at 1.84 Å and 3 Ge at 2.42 to 2.50 Å, and lies 0.64 Å from a site of Ge, which in the perfect crystal has 4 neighbours at a mean 2.46 Å. The host's other largest moves are Ge by 0.41 Å. The largest moments, in μB, are 0.94 on C, 0.14 on Ge and 0.10 on Ge.", "nearest_atoms_Å": ["Ge -0.30 0.81 -0.30", "C 0.30 -0.81 0.30", "Ge 1.54 -1.46 1.54", "Ge 1.43 1.90 -1.58", "Ge -1.58 1.90 1.43", "Ge -1.43 -1.11 -1.43"]}, "Bader_charges_and_volumes_in_r²SCAN": "C -1.10 e and 17.8 Å³; Ge +0.38 e and 20.2 Å³", "elastic_dipole_eV": {"r²SCAN": [6.1, 10.1, 6.1, -4.5, 1.6, -4.5], "HSE06": [5.8, 10.0, 5.8, -4.4, 1.3, -4.4], "PBEsol": [6.3, 8.9, 6.3, -4.2, 2.3, -4.2]}, "relaxation_volume_Å3": {"r²SCAN": 16.5, "HSE06": 16.0, "PBEsol": 16.9}}, "hop": {"largest_moves_between_its_ends": "C by (0.5, 0.2, 0.8) Å", "barrier_eV": {"r²SCAN": 0.56, "HSE06": 0.6, "PBEsol": 0.72}, "migration_dipole_eV": {"r²SCAN": [0.1, 4.1, 0.1, -4.5, 1.6, -4.5], "HSE06": [0.2, 4.3, 0.2, -4.4, 1.3, -4.4], "PBEsol": [0.4, 3.1, 0.4, -4.2, 2.3, -4.2]}, "migration_volume_Å3": {"r²SCAN": 3.2, "HSE06": 3.5, "PBEsol": 3.0}, "slopes_of_the_barrier": {"meV_per_%_of_biaxial_strain": {"(0 0 1), (1 0 0)": {"r²SCAN": -41, "HSE06": -44, "PBEsol": -31}, "(0 1 0)": {"r²SCAN": 27, "HSE06": 27, "PBEsol": 18}}, "meV_per_%_of_strain_under_uniaxial_stress": {"[1 1 0], [0 1 1]": {"r²SCAN": 26, "HSE06": 23, "PBEsol": 28}, "[1 -1 0], [0 1 -1]": {"r²SCAN": -66, "HSE06": -66, "PBEsol": -58}, "[1 0 -1]": {"r²SCAN": 29, "HSE06": 27, "PBEsol": 33}, "[1 0 1]": {"r²SCAN": -3, "HSE06": 0, "PBEsol": -15}}}, "classical_rates_with_an_assumed_prefactor_of_1e13_per_s": {"at_400_°C": {"log10_of_hops_per_s": {"r²SCAN": 8.8, "HSE06": 8.5, "PBEsol": 7.6}, "factor_at_1_GPa_of_pressure": {"r²SCAN": 0.71, "HSE06": 0.69, "PBEsol": 0.72}, "range_of_the_methods_in_decades": 1.2}}}, "agreement_of_the_methods": "Each of the defect's volumes and slopes has 3 methods. Of the 9 that aren't close to zero, they agree on every sign, and their range is a median 16% of the largest size.", "series_in_r²SCAN": {"hydrostatic_pressure": {"volume_change_%": [-1.5, 0.0, 1.5], "pressure_GPa": [1.12, 0.0, -1.04], "lowest_form": {"change_in_formation_energy_meV": [90, 0, -89], "mean_distance_from_C_to_its_3_nearest_Ge_Å": [1.912, 1.916, 1.921]}, "saddle": {"change_in_formation_energy_meV": [112, 0, -109], "mean_distance_from_C_to_its_2_nearest_Ge_Å": [1.852, 1.855, 1.858]}, "barrier_eV": [0.584, 0.562, 0.542]}, "biaxial_strain_on_(0 0 1)_unless_another_is_named": {"strain_%": [-2.0, -1.0, 0.0, 1.0, 2.0], "stress_GPa": [-3.03, -1.46, 0.0, 1.35, 2.52], "volume_change_per_unit_strain": 1.3, "lowest_form": {"plane": ["(1 0 0)", "(1 0 0)", null, "(0 0 1)", "(0 0 1)"], "change_in_formation_energy_meV": [-163, -75, 0, -152, -307], "mean_distance_from_C_to_its_3_nearest_Ge_Å": [1.905, 1.911, 1.916, 1.92, 1.923]}, "saddle": {"plane": ["(0 1 0)", "(0 1 0)", null, "(0 0 1)", "(0 0 1)"], "change_in_formation_energy_meV": [110, 53, 0, -120, -241], "mean_distance_from_C_to_its_2_nearest_Ge_Å": [1.845, 1.85, 1.855, 1.856, 1.857]}, "barrier_eV": [0.834, 0.69, 0.562, 0.594, 0.628]}, "uniaxial_stress_along_[1 1 0]_unless_another_is_named": {"strain_%": [-1.0, 0.0, 1.0], "stress_GPa": [-1.42, 0.0, 1.34], "volume_change_per_unit_strain": 0.64, "lowest_form": {"direction": ["[0 1 1]", null, "[1 1 0]"], "change_in_formation_energy_meV": [-91, 0, -82], "mean_distance_from_C_to_its_3_nearest_Ge_Å": [1.912, 1.916, 1.918]}, "saddle": {"direction": ["[1 0 -1]", null, "[1 -1 0]"], "change_in_formation_energy_meV": [8, 0, -105], "mean_distance_from_C_to_its_2_nearest_Ge_Å": [1.854, 1.855, 1.856]}, "barrier_eV": [0.661, 0.562, 0.539]}}, "run_times": ["r²SCAN relaxation and search for lower states of the perfect supercell, in the DFT code (256 atoms): 252 s on 32 vCPUs (AMD EPYC).", "r²SCAN relaxation and search for lower states, in the DFT code (257 atoms): 483 s on 32 vCPUs (AMD EPYC).", "r²SCAN relaxations and searches for lower states under strain of the perfect supercell, in the DFT code, 8 runs (256 atoms): 372 to 763 s each on 32 vCPUs (AMD EPYC).", "r²SCAN relaxations and searches for lower states under strain, in the DFT code (257 atoms): 2,915 s on 32 vCPUs (AMD EPYC).", "r²SCAN saddle search and search for lower states, in the DFT code (257 atoms): 2,883 s on 32 vCPUs (AMD EPYC).", "r²SCAN saddle searches and searches for lower states under strain, in the DFT code (257 atoms): 4,036 s on 32 vCPUs (AMD EPYC).", "HSE06 relaxation and search for lower states of the perfect supercell, in the DFT code (256 atoms): 84 s on one H200.", "HSE06 relaxation and search for lower states, in the DFT code (257 atoms): 97 s on one H200.", "HSE06 saddle search and search for lower states, in the DFT code (257 atoms): 124 s on one H200.", "PBEsol relaxation and search for lower states of the perfect supercell, in the DFT code (256 atoms): 150 s on 32 vCPUs (AMD EPYC).", "PBEsol relaxation and search for lower states, in the DFT code (257 atoms): 386 s on 32 vCPUs (AMD EPYC).", "PBEsol saddle search and search for lower states, in the DFT code (257 atoms): 593 s on 32 vCPUs (AMD EPYC)."]}